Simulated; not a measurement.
{"molecule": "Co(OMe)", "what": "The cross section and rate for the ionisation of methoxocobalt by electrons, with its polarisability, in the gas", "formula": "CH3CoO", "ligands": {"OMe": "methoxo"}, "about": "Each species is calculated as one molecule in vacuum, in its lowest form found. Molecules are chosen to fill series, and some have never been made.", "series": ["The ions of M(OMe), in the gas", "The ions of CoX, in the gas"], "method": {"structure": "The lowest form found of the neutral, a triplet, from starts that the learned potential OrbMol-v2 proposed. It was relaxed in ωB97X-D3(BJ), in PySCF.", "cross_section": "The binary-encounter-Bethe (BEB) model of Kim and Rudd (Phys. Rev. A 50, 3954), a formula with no fitted constant, on the binding and kinetic energies of Hartree–Fock orbitals from PySCF 2.15.1. Those are in def2-TZVP. The level with the largest share (52%) of the orbital that ωB97X-D3(BJ)'s ion lacks is moved to ωB97M-V's vertical ionisation energy, as is any that lies above that, and the others keep Hartree–Fock's energies, which are often too deep. The rates depend strongly on those levels, so they're rougher than the peak. It's the total over all the ions that a collision gives, but leaves out excitation followed by autoionisation. Orbitals of like energies are listed together. Atoms beyond Ne have that basis uncontracted, and SBKJC core potentials, after Huo and Kim (Chem. Phys. Lett. 319, 576). Ionisation from those cores is left out.", "on_G₀W₀'s_levels": "The same sum, on ωB97X-D3(BJ)'s orbitals in that basis, with their binding energies from PySCF's G₀W₀ (density-fitted, by analytic continuation), and with no level moved. Each estimates a band of the photoelectron spectrum, without spin–orbit coupling, though beyond about 20 eV a real band often breaks up into satellites. Levels that DFT puts deeper than 40 eV only keep DFT's energies, and are marked so. A level's make-up is Löwdin's, in the free atoms' orbitals. Each spin has levels of its own, which only roughly stand for the ion's multiplets.", "dipole_and_polarisability": "ωB97M-V without its VV10 term, in PySCF, with all electrons in x2c-TZVPPall and diffuse functions. The polarisability is the electronic part alone, from the dipole in small static fields."}, "checks_against_measurements": ["On 1 measured peak cross section of a transition metal's compound, BEB on Hartree–Fock's levels is off by 0.30 Å² (2.0%), but that is too few to judge. BEB on G₀W₀'s levels is off by 9.7%.", "The rates, and the cross sections away from the peak, aren't checked.", "On 23 measured first photoelectron bands of transition metals' compounds (mostly closed shells), G₀W₀ is off by a mean of 0.25 eV (2.6%) and at most 0.7 eV, which passes the limit of 5% that was set beforehand. Their deeper levels aren't checked.", "On 16 measured polarisabilities (of hydrides, halides, three metallocenes and OsO4), ωB97M-V is off by a mean of 0.31 Å³ (3.6%), which passes the limit of 6% that was set beforehand, as do its trends. It had no case like this one, so this counts as unchecked."], "doubts": ["Some of these results are doubtful; see the notes after them."], "vertical_ionisation_energy_eV": {"ωB97M-V": 7.79, "PBE0-D3(BJ)": 7.63, "r²SCAN-D4": 7.66, "B2GP-PLYP-D3(BJ)": 7.62, "CCSD(T)": 7.72}, "Hartree–Fock_orbitals_[binding_eV,kinetic_eV,electrons]": [[7.5, 13.5, 1, "moved to the ionisation energy"], [11.0, 58.2, 3], [11.5, 56.1, 1], [14.5, 126.6, 1], [14.8, 73.9, 1], [15.3, 150.5, 1, "moved to the ionisation energy"], [15.9, 40.5, 1], [15.9, 45.0, 1], [16.2, 104.5, 1], [16.3, 86.2, 1], [16.6, 61.7, 1], [18.6, 214.5, 2], [19.9, 211.5, 3], [24.0, 42.8, 1], [24.1, 49.0, 1], [34.8, 70.3, 2], [77.6, 113.8, 3], [87.5, 116.3, 3], [121.7, 60.2, 1], [129.9, 60.9, 1], [306.1, 436.0, 2], [557.7, 794.4, 2]], "BEB_cross_section_Å²": {"8 eV": 0.0461, "10 eV": 0.509, "12 eV": 1.04, "15 eV": 1.95, "20 eV": 3.45, "30 eV": 5.63, "50 eV": 7.5, "70 eV": 8.0, "100 eV": 7.98, "200 eV": 6.78, "500 eV": 4.32, "1000 eV": 2.73}, "its_peak": {"eV": 82, "Å²": 8.06}, "BEB_rate_coefficient_for_Maxwellian_electrons_m³_per_s": {"kT = 2 eV": {"with_the_methods'_highest_and_lowest_ionisation_energies": [6.3e-16]}, "kT = 3 eV": {"with_the_methods'_highest_and_lowest_ionisation_energies": [3.3e-15]}, "kT = 10 eV": {"with_the_methods'_highest_and_lowest_ionisation_energies": [6.3e-14]}}, "on_G₀W₀'s_levels": {"G₀W₀_levels_[binding_eV,kinetic_eV,electrons,make-up]": [[7.4, 75.0, 1, "59% Co 4s, 32% Co 3d"], [8.9, 111.5, 1, "51% O 2p, 36% Co 3d"], [8.9, 169.7, 1, "73% Co 3d"], [9.1, 86.8, 2, "62% O 2p"], [9.8, 150.7, 1, "68% Co 3d, 22% O 2p"], [10.1, 105.7, 1, "41% O 2p, 39% Co 3d"], [10.4, 191.5, 1, "82% Co 3d"], [10.9, 209.8, 1, "97% Co 3d"], [11.2, 182.5, 1, "80% Co 3d"], [11.9, 187.2, 2, "84% Co 3d"], [14.1, 50.7, 1, "44% O 2p, 31% C 2p"], [14.3, 61.4, 1, "34% O 2p, 33% C 2p"], [14.7, 32.1, 1, "51% C 2p, 27% H 1s"], [14.8, 42.2, 2, "43% C 2p, 28% O 2p"], [15.0, 61.5, 1, "39% O 2p, 30% C 2p"], [21.2, 45.3, 2, "36% C 2s, 32% H 1s"], [29.3, 70.7, 2, "66% O 2s"], [66.7, 113.4, 3, "100% Co 3p", "DFT's"], [70.3, 114.8, 3, "100% Co 3p", "DFT's"], [104.9, 59.8, 1, "100% Co 3s", "DFT's"], [108.2, 60.2, 1, "100% Co 3s", "DFT's"], [279.9, 435.6, 2, "99% C 1s", "DFT's"], [521.6, 793.9, 2, "100% O 1s", "DFT's"]], "BEB_cross_section_Å²": {"8 eV": 0.0418, "10 eV": 0.327, "12 eV": 0.9, "15 eV": 1.86, "20 eV": 3.68, "30 eV": 6.23, "50 eV": 8.57, "70 eV": 9.32, "100 eV": 9.48, "200 eV": 8.29, "500 eV": 5.39, "1000 eV": 3.43}, "its_peak": {"eV": 92, "Å²": 9.5}, "BEB_rate_coefficient_for_Maxwellian_electrons_m³_per_s": {"kT = 2 eV": 4.6e-16, "kT = 3 eV": 2.8e-15, "kT = 10 eV": 6.7e-14}}, "in_ωB97M-V": {"dipole_moment_D": 2.91, "mean_polarisability_Å³": 10.3}, "atoms_in_ωB97X-D3(BJ)_Å": "Co 0.000 0.000 0.000; C 0.408 1.314 -2.474; O 0.899 0.495 -1.444; H 0.125 2.315 -2.118; H 1.195 1.442 -3.229; H -0.467 0.879 -2.978", "notes_on_the_results": {"doubts": ["Hartree–Fock's electronic state is only partly like DFT's, so the sum on its levels is rougher than usual.", "The methods disagree on the spin of Co(OMe): the quintet is lower in B2GP-PLYP-D3(BJ), by up to 0.05 eV. The relaxed Co(OMe) is taken as the triplet in every method.", "In ωB97M-V, Co(OMe) is a mixture of spins (⟨S²⟩ is 2.33, against 2.00 for a pure triplet), and no energy is corrected for that.", "The lowest state of Co(OMe)⁺ at the neutral's structure differs from the neutral's by more than one electron's orbital, so a spectrum's first strong band may be another's."]}, "run_times": ["ωB97X-D3(BJ) relaxations of a neutral species, with its vibrations, and its single points in four functionals and with spin–orbit coupling, and its ions at that structure, its Hartree–Fock orbitals and its dipole in small fields, in PySCF (6 atoms): 1,032 s on 4 vCPUs (AMD EPYC).", "ωB97X-D3(BJ) single points of a neutral and its cation, with the neutral's Hartree–Fock orbitals and G0W0 levels, in PySCF (6 atoms): 117 s on 4 vCPUs (AMD EPYC)."]}